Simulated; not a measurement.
{"formula": "CaIrZnIn", "space_group": "Cmc2_1", "property": "orbital make-up of the electronic states", "method": {"name": "r²SCAN, with Löwdin's projections of the states", "program": "our DFT code", "known_error": "In our tests on 61 crystals, our DFT code and VASP agreed within 0.05 eV on a centre and 1 point on a share nine times in ten, but another choice of orbitals often changes a share by 10 to 60% of itself, and typically moves a centre by 0.1 eV, or by 0.3 for an early metal's d and 0.7 for a metal's p."}, "notes": ["Our DFT code projects the states on free atoms' orbitals, made orthogonal by Löwdin's method, and our own script averages over energy, so counts and shares are approximate.", "A shell's centre is the mean energy of the middle 80% of its filled states, over all its element's atoms, and its marks are the means around their 10% and 90% points. Its count includes its share of the bonds, so a formally empty shell has one too.", "In our tests against measurement (in arXiv:1505.05245 and arXiv:2007.11150), r²SCAN put the d states of Zn and Cd 1.6 to 3.2 eV too high.", "Energies are from the Fermi level, and states are counted down to −12 eV, or −17 for Zn 3d, In 5s and In 5p. A shell may have gaps between its marks, so its centre is a mean and needn't be a level. Weight in a distant band can pull a mark far out, and the centre too.", "Densities of states are of both spins, and are converged to about 5%, except beside narrow peaks and in dips. Those at the Fermi level are averaged over about 0.1 eV, so beside a steep edge they take in its tail.", "The rest of the states lies in shells that aren't named, such as most elements' outer s, or in no orbital, as between the atoms. Most metals' empty p shells aren't projected on, so their neighbours' counts and shares take in part of that weight.", "The empty d shell of Ca is projected on for the shares, and not for the counts.", "The d shell of Ca is wide enough to take in part of the neighbours' states, so its weight at the Fermi level can be too high.", "These states are calculated without spin–orbit coupling, which would split In 5p and Ir 5d."], "values": {"filled_shells": {"Ir 5d": {"electrons_per_atom": 8.5, "centre_eV": -2.18, "lower_mark_eV": -3.9, "upper_mark_eV": -1.0}, "Zn 3d": {"electrons_per_atom": 10.0, "centre_eV": -7.13, "lower_mark_eV": -7.3, "upper_mark_eV": -6.9}, "In 5s": {"electrons_per_atom": 1.5, "centre_eV": -5.86, "lower_mark_eV": -8.0, "upper_mark_eV": -1.8}, "In 5p": {"electrons_per_atom": 2.6, "centre_eV": -2.81, "lower_mark_eV": -5.8, "upper_mark_eV": -0.4}}, "states_at_the_fermi_level_per_eV_per_atom": 0.55, "mean_states_per_eV_per_atom_in_ranges_from_the_fermi_level": {"−1.5 to 0 eV": 0.53, "−0.3 to 0 eV": 0.5, "0 to 0.3 eV": 0.47, "0 to 1.5 eV": 0.45}, "shares_at_the_fermi_level_percent": {"In 5p": 34, "Ir 5d": 27, "Ca 3d": 16, "In 5s": 3, "Zn 3d": 1, "the rest": 19}, "states_at_the_fermi_level_per_eV_per_atom_of_its_element": {"Ca 3d": 0.36, "Ir 5d": 0.59, "Zn 3d": 0.014, "In 5s": 0.06, "In 5p": 0.75}}, "structure": {"cell": {"a": 4.223, "b": 10.37, "c": 7.529}, "sites": [["Ca", "4a", 0, 0.0684, 0], ["Ir", "4a", 0, 0.2151, 0.4855], ["Zn", "4a", 0, 0.3402, 0.7922], ["In", "4a", 0, 0.3599, 0.1854]], "relaxed_in": "r²SCAN", "starting_structure": "a calculated one from the Open Quantum Materials Database"}, "ground_state": {"method": "r²SCAN", "program": "our DFT code", "energy_above_hull_meV_per_atom": 64, "magnetic_order": "none"}, "notes_on_the_results": {"notes": ["Within 1.5 eV of the Fermi level the density of states, per eV and atom and averaged over about 0.1 eV, is highest (0.98) at the lower end of that range. Within 1.5 eV of the Fermi level it is lowest (0.38) at the upper end of that range."]}, "run_times": {"this_property": ["Our DFT code, r²SCAN single point with density of states, 2 runs (8 atoms, 405 k-points, 2,601-point k-mesh for the density of states): 40 to 44 s each on 16 vCPUs (AMD EPYC).", "Of these, the runs added for the analysis of the shells (methods run: r²SCAN) used 11 vCPU-minutes.", "Of these, the runs added for the analysis of the Fermi level (methods run: r²SCAN) used 12 vCPU-minutes.", "A calculation may also rest on runs that weren't added for it."]}}